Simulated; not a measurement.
{"formula": "Ba2SiTe2Se2", "space_group": "P2_1/m", "property": "phonon spectrum", "method": {"name": "harmonic phonons by finite displacements in r²SCAN+rVV10", "program": "The DFT code for the forces and phonopy 4.13 for the interpolation, with our own scripts for the force constants and sums", "known_error": "In our tests of r²SCAN on insulators without moments, the highest optical frequency at Γ, without any longitudinal shift, was typically 1.3% from the measured one (91 crystals) and the entropy at 298 K 1.2% (62), with nine in ten within about 6 and 4%, but one soft polar mode was 30% too low."}, "notes": ["The force constants are from frozen waves at 8 distinct wavevectors, on a superlattice that is at least 14 Å across.", "The LO–TO splitting is from Born charges and ε∞ found by perturbation theory with r²SCAN.", "The optical frequencies at Γ are without the shift of the longitudinal modes.", "The sums over the modes are given whether or not the crystal survives to each temperature, and leave out anharmonicity and thermal expansion.", "An instability between the calculated wavevectors could be missed, as could a weak one to a uniform strain.", "The Debye temperature is that of a Debye spectrum with the same mean frequency, and can lie far from the usual one, which rests on the sound waves.", "The dispersion's lines are in the reciprocal axes of the conventional cell, and run from Γ up to the wave that doubles the primitive cell. A point with * is interpolated, which is least sure for the lowest branches, and can make a real mode imaginary. At ζ = 0 the longitudinal modes have their shift for that direction.", "Wavevectors q are in the reciprocal axes of the conventional cell.", "The values leave out spin–orbit coupling.", "The remaining notes are on the crystal's structure and ground state.", "The gap in r²SCAN+rVV10 is typically 20 to 30% too narrow, by our tests.", "With spin–orbit coupling a gap in r²SCAN+rVV10 is usually too narrow, so it needn't be nearer the real one than the gap without."], "structure": {"cell": {"a": 7.318, "b": 7.169, "c": 9.363, "beta": 108.69}, "sites": [["Ba", "2e", 0.2111, 0.25, 0.0485], ["Ba", "2e", 0.2442, 0.25, 0.5628], ["Si", "2e", 0.7959, 0.25, 0.2057], ["Te", "2e", 0.6019, 0.25, 0.3835], ["Te", "2e", 0.6282, 0.25, 0.9261], ["Se", "4f", 0.0037, 0.4998, 0.7393]], "relaxed_in": "r²SCAN+rVV10", "starting_structure": "a calculated one from the Open Quantum Materials Database"}, "values": {"has_imaginary_modes": false, "highest_frequency_cm-1": 422, "optical_frequencies_at_gamma_cm-1": [37, 47, 50, 56, 59, 60, 60, 63, 64, 66, 70, 74, 81, 82, 86, 87, 89, 92, 95, 99, 100, 102, 107, 112, 114, 117, 124, 140, 145, 148, 152, 195, 195, 362, 370, 399, 401, 411, 411], "highest_longitudinal_frequency_at_gamma_cm-1": 422, "frequencies_at_zone_boundary_cm-1": {"q = (1/2, 0, 1/2)": [20, 28, 30, 41, 47, 49, 52, 52, 62, 62, 64, 66, 69, 71, 72, 73, 85, 87, 94, 95, 95, 96, 99, 100, 103, 105, 113, 117, 118, 120, 143, 145, 147, 150, 195, 195, 365, 371, 404, 406, 412, 413], "q = (1/2, 0, 0)": [26, 41, 42, 43, 50, 51, 53, 56, 57, 60, 60, 62, 67, 70, 73, 76, 80, 81, 87, 90, 92, 97, 102, 104, 110, 111, 113, 114, 118, 124, 142, 144, 147, 152, 196, 196, 362, 370, 401, 411, 412, 412], "q = (0, 0, 1/2)": [30, 33, 36, 36, 49, 50, 54, 60, 60, 60, 62, 62, 66, 71, 72, 75, 80, 86, 88, 89, 93, 94, 95, 103, 106, 108, 115, 116, 119, 121, 145, 148, 151, 151, 195, 195, 366, 380, 398, 404, 409, 412], "q = (0, 1/2, 0)": [36, 36, 43, 43, 46, 46, 57, 57, 62, 62, 66, 66, 69, 69, 78, 78, 84, 84, 89, 89, 91, 91, 99, 99, 121, 121, 125, 125, 127, 127, 138, 138, 145, 145, 189, 189, 365, 365, 392, 392, 419, 419], "q = (1/2, 1/2, 0)": [40, 40, 44, 44, 50, 50, 55, 55, 64, 64, 65, 65, 69, 69, 73, 73, 82, 82, 90, 90, 97, 97, 105, 105, 120, 120, 123, 123, 127, 127, 139, 139, 143, 143, 190, 190, 365, 365, 394, 394, 418, 418], "q = (1/2, 1/2, 1/2)": [41, 41, 49, 49, 50, 50, 52, 52, 58, 58, 63, 63, 66, 66, 81, 81, 89, 89, 90, 90, 94, 94, 102, 102, 119, 119, 122, 122, 128, 128, 138, 138, 142, 142, 190, 190, 367, 367, 392, 392, 417, 417], "q = (0, 1/2, 1/2)": [42, 42, 44, 44, 48, 48, 50, 50, 60, 60, 66, 66, 70, 70, 77, 77, 87, 87, 91, 91, 95, 95, 98, 98, 118, 118, 123, 123, 128, 128, 139, 139, 144, 144, 189, 189, 367, 367, 390, 390, 419, 419]}, "dispersion_cm-1": {"(ζ, 0, 0)": {"ζ = 0": [0, 0, 0, 37, 47, 50, 56, 59, 61, 62, 63, 64, 66, 70, 74, 81, 82, 86, 89, 92, 95, 97, 100, 102, 107, 112, 114, 115, 117, 124, 140, 145, 148, 154, 195, 197, 363, 370, 399, 411, 411, 411], "ζ = 1/4*": [17, 26, 32, 40, 46, 50, 53, 56, 60, 61, 62, 63, 68, 70, 72, 81, 82, 85, 87, 90, 92, 99, 101, 102, 109, 113, 113, 114, 118, 124, 141, 145, 148, 153, 195, 197, 362, 370, 400, 411, 412, 412], "ζ = 1/2": [26, 41, 42, 43, 50, 51, 53, 56, 57, 60, 60, 62, 67, 70, 73, 76, 80, 81, 87, 90, 92, 97, 102, 104, 110, 111, 113, 114, 118, 124, 142, 144, 147, 152, 196, 196, 362, 370, 401, 411, 412, 412]}, "(0, ζ, 0)": {"ζ = 0": [0, 0, 0, 37, 48, 50, 59, 60, 61, 63, 64, 65, 66, 71, 74, 81, 82, 86, 87, 89, 92, 95, 99, 102, 107, 107, 112, 114, 124, 132, 140, 145, 148, 152, 195, 195, 363, 370, 399, 401, 411, 422], "ζ = 1/4*": [17, 23, 35, 39, 51, 54, 56, 58, 59, 62, 64, 65, 66, 71, 77, 80, 81, 86, 87, 91, 92, 94, 98, 101, 112, 113, 118, 118, 126, 130, 139, 143, 147, 149, 192, 193, 363, 369, 395, 396, 415, 421], "ζ = 1/2": [36, 36, 43, 43, 46, 46, 57, 57, 62, 62, 66, 66, 69, 69, 78, 78, 84, 84, 89, 89, 91, 91, 99, 99, 121, 121, 125, 125, 127, 127, 138, 138, 145, 145, 189, 189, 365, 365, 392, 392, 419, 419]}, "(0, 0, ζ)": {"ζ = 0": [0, 0, 0, 37, 47, 50, 56, 59, 61, 61, 63, 64, 67, 70, 74, 81, 82, 86, 88, 89, 92, 99, 100, 102, 102, 112, 114, 116, 117, 124, 145, 147, 148, 154, 195, 195, 363, 385, 399, 403, 411, 411], "ζ = 1/4*": [18, 19, 29, 43, 44, 50, 53, 57, 61, 61, 65, 65, 66, 68, 75, 79, 81, 84, 88, 91, 91, 97, 98, 102, 105, 112, 114, 114, 118, 123, 146, 147, 149, 153, 195, 195, 364, 382, 399, 404, 410, 412], "ζ = 1/2": [30, 33, 36, 36, 49, 50, 54, 60, 60, 60, 62, 62, 66, 71, 72, 75, 80, 86, 88, 89, 93, 94, 95, 103, 106, 108, 115, 116, 119, 121, 145, 148, 151, 151, 195, 195, 366, 380, 398, 404, 409, 412]}}, "density_of_states": {"bin_width_cm-1": 25, "percent_of_modes": [1, 11, 23, 18, 16, 11, 1, 5, 0, 0, 0, 0, 0, 0, 4, 4, 6]}, "mean_frequency_cm-1": 135, "mean_frequency_by_element_cm-1": {"Ba": 78, "Si": 347, "Te": 86, "Se": 135}, "debye_temperature_of_the_mean_frequency_K": 259, "widest_gap_cm-1": 164, "branch_groups": [{"branches": 34, "range_cm-1": [0, 155], "kinetic_energy_percent": {"Ba": 35, "Te": 33, "Se": 29}}, {"branches": 2, "range_cm-1": [189, 197], "kinetic_energy_percent": {"Se": 68, "Te": 25}}, {"branches": 6, "range_cm-1": [361, 422], "kinetic_energy_percent": {"Si": 85, "Se": 12}}], "zero_point_energy_meV_per_atom": 25.1, "vibrational_free_energy_meV_per_atom": {"50 K": 24, "100 K": 16, "200 K": -12, "298 K": -52, "600 K": -216, "1000 K": -493}, "vibrational_entropy_J_per_K_mol_atoms": {"50 K": 8.5, "100 K": 19.5, "200 K": 33.8, "298 K": 43.0, "600 K": 60.0, "1000 K": 72.6}, "isochoric_heat_capacity_J_per_K_mol_atoms": {"50 K": 12.6, "100 K": 18.6, "200 K": 22.4, "298 K": 23.6, "600 K": 24.6, "1000 K": 24.8}, "isochoric_specific_heat_at_298_K_J_per_g_K": 0.231, "mean_on_site_force_constant_N_per_m": {"Ba": 56, "Si": 219, "Te": 78, "Se": 113}, "rms_displacement_along_one_axis_at_298_K_Å": {"Ba": 0.125, "Si": 0.11, "Te": 0.131, "Se": 0.119}, "rms_displacement_along_one_axis_at_0_K_Å": {"Ba": 0.043, "Si": 0.05, "Te": 0.045, "Se": 0.046}, "rms_displacement_by_axis_at_298_K_Å": {"Ba": {"a": 0.134, "b": 0.126, "c": 0.112}, "Si": {"a": 0.111, "b": 0.106, "c": 0.112}, "Te": {"a": 0.13, "b": 0.146, "c": 0.113}, "Se": {"a": 0.126, "b": 0.102, "c": 0.127}}}, "ground_state": {"method": "r²SCAN+rVV10", "program": "dft", "energy_above_hull_meV_per_atom": 0, "magnetic_order": "none"}, "notes_on_the_results": {"notes": ["The zone's boundary is listed only where a wave doubles the cell. The softest mode there has 41% of its kinetic energy on Te, 35% on Ba and 20% on Se."]}, "run_times": {"this_property": ["r²SCAN+rVV10 single point, 110 runs: from 18 s (14 atoms, 96 k-points) to 51 s (28 atoms, 48 k-points) on 16 vCPUs (AMD EPYC), summing to 68 min.", "r²SCAN DFPT permittivity and Born charges with their ground state (14 atoms, 36 k-points, further k-points of its own for the field's response): 52 s on 16 vCPUs (AMD EPYC).", "phonopy, phonon spectrum and thermal properties from given force constants (14 atoms): 4 s on 4 vCPUs (AMD EPYC).", "phonopy, phonon density of states from given force constants (14 atoms): 2 s on 4 vCPUs (AMD EPYC).", "phonopy, phonon dispersion from given force constants (14 atoms): 2 s on 4 vCPUs (AMD EPYC).", "Together these used 18 vCPU-hours."]}}